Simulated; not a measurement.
{"formula": "MnSnGeO5", "space_group": "C2/c", "property": "magnetic ground state among collinear orders", "method": {"name": "r²SCAN+U (U = 1.7 eV on Mn)", "program": "dft", "known_error": "On oxides and halides with a U in our tests, it told rightly whether a magnet has a net moment or is an antiferromagnet in 158 of 184, missed measured ordered moments by 0.3 μB on average, and gave an order to 10 of 11 that really have none. Its competing phases and elements may have used one too. Put on one zero, their energies agreed within 0.13 meV per atom in nine of ten, but about one magnetic run in fifty ended in another state."}, "notes": ["The moments are spins alone, and a site's is that within a sphere whose radius is about 0.4 of its atom's shortest bond.", "The values with spin–orbit coupling rest on a further run, with no atom moved and the spins started along c. All the others leave it out.", "In our tests on oxides of divalent Mn or Ni, the gap in r²SCAN with a U was mostly too narrow, by up to 1.8 eV."], "caution": "Some of these results are doubtful; see the notes after them.", "values": {"magnetic_order": "antiferromagnetic", "kind_of_order_is_decided_in_this_method": true, "net_moment_μB_per_formula_unit": 0.0, "site_moments_μB": {"Mn": [4.18, -4.18]}, "with_spin_orbit": {"sizes_of_spin_moments_μB": {"Mn": 4.17}}, "without_it_on_the_same_k_points": {"sizes_of_spin_moments_μB": {"Mn": 4.18}}, "list_of_orders": [{"order": "the ground state's order (spins opposed in all of the Mn–Mn pairs at 4.09 Å, all at 4.71 Å and none at 5.53 Å)", "energy_meV_per_magnetic_atom": -3.6}, {"order": "spins opposed in all of the Mn–Mn pairs at 4.09 Å, half at 4.71 Å and half at 5.53 Å", "energy_meV_per_magnetic_atom": -2.7}, {"order": "spins opposed in all of the Mn–Mn pairs at 4.09 Å, none at 4.71 Å and all at 5.53 Å", "energy_meV_per_magnetic_atom": -2.1}, {"order": "spins opposed in half of the Mn–Mn pairs at 4.09 Å, none at 4.71 Å and half at 5.53 Å", "energy_meV_per_magnetic_atom": -1.9}, {"order": "parallel spins", "energy_meV_per_magnetic_atom": 0}]}, "structure": {"cell": {"a": 6.681, "b": 8.808, "c": 7.299, "beta": 113.77}, "sites": [["Mn", "4e", 0, 0.3312, 0.25], ["Sn", "4a", 0, 0, 0], ["Ge", "4e", 0, 0.6767, 0.25], ["O", "4e", 0, 0.0967, 0.25], ["O", "8f", 0.126, 0.2077, 0.6322], ["O", "8f", 0.1737, 0.4527, 0.9232]], "relaxed_in": "r²SCAN+U (U = 1.7 eV on Mn)", "starting_structure": "a calculated one from the Alexandria database"}, "ground_state": {"method": "r²SCAN+U", "program": "dft", "energy_above_hull_meV_per_atom": 44}, "notes_on_the_results": {"notes": ["By their coarse meshes of k-points, the list's energies can be several meV off.", "Spins are opposed in all of the Mn–Mn pairs at 4.09 Å and in all at 4.71 Å. The spins form alternating (001) layers, 3.3 Å apart.", "This is the lowest state found from ten collinear starts. The list's distances and energies, per Mn, are from rougher runs with fewer k-points, on the structure relaxed from parallel spins. With the full k-points, and relaxed only where that promised a gain, this state lies 3.6 meV per Mn below parallel spins. Relaxing this order promised next to no gain, so its structure is the one to which the parallel start relaxed. The list leaves out further states, from −1.9 up."]}}